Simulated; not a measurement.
{"formula": "BaHo2CuO5", "space_group": "Pnma", "property": "magnetic ground state among collinear orders", "method": {"name": "r²SCAN+U (U = 3 eV on Cu)", "program": "our DFT code", "known_error": "It can choose the wrong order, or give one to a crystal that really has none, and on three antiferromagnets of divalent Cu in our tests, r²SCAN with a U made the strongest coupling 1.3 to 1.9 times the measured one. Its competing phases and elements may have used any of our builds. Put on one zero, their energies agreed within 0.13 meV per atom in nine of ten, but about one magnetic run in fifty ended in another state."}, "notes": ["The moments are spins alone, and a site's is that within a sphere whose radius is about 0.4 of its atom's shortest bond.", "A label such as O2 counts that element's sites, in the structure's order.", "Ho is calculated as trivalent, with its 4f electrons held in the core, so their moment and levels are left out. Its PAW file is pslibrary's, regenerated with an added f projector that was set by agreement with VASP.", "In our tests on ten oxides and oxychlorides of divalent Cu, the gap in r²SCAN with a U missed measured ones by 0.4 eV on average, and was from 1.0 too narrow to 0.4 too wide."], "caution": "Some of these results are doubtful; see the notes after them.", "values": {"magnetic_order_without_4f_moments": "antiferromagnetic", "kind_of_order_is_decided_in_this_method": true, "net_moment_without_4f_moments_μB_per_formula_unit": 0.0, "site_moments_without_4f_moments_μB": {"Cu": [0.65, -0.65], "O2": [0.08, -0.08], "O3": [0.08, -0.08]}, "list_of_orders": [{"order": "the ground state's order (spins opposed in half of the Cu–Cu pairs at 5.03 Å, all at 5.64 Å, half at 5.68 Å, none at 6.08 Å and all at 7.10 Å)", "energy_meV_per_magnetic_atom": -7.4}, {"order": "spins opposed in half of the Cu–Cu pairs at 5.03 Å, all at 5.64 Å, half at 5.68 Å, none at 6.08 Å and none at 7.10 Å", "energy_meV_per_magnetic_atom": -7.4}, {"order": "spins opposed in none of the Cu–Cu pairs at 5.03 Å, none at 5.64 Å, all at 5.68 Å, all at 6.08 Å and none at 7.10 Å", "energy_meV_per_magnetic_atom": -5.9}, {"order": "spins opposed in half of the Cu–Cu pairs at 5.03 Å, all at 5.64 Å, half at 5.68 Å, half at 6.08 Å and all at 7.10 Å", "energy_meV_per_magnetic_atom": -4.9}, {"order": "spins opposed in all of the Cu–Cu pairs at 5.03 Å, none at 5.64 Å, none at 5.68 Å, all at 6.08 Å and none at 7.10 Å", "energy_meV_per_magnetic_atom": -4.8}, {"order": "parallel spins", "energy_meV_per_magnetic_atom": 0}]}, "structure": {"cell": {"a": 12.109, "b": 5.638, "c": 7.105}, "sites": [["Ba", "4c", 0.0954, 0.25, 0.0698], ["Ho", "4c", 0.2119, 0.25, 0.616], ["Ho", "4c", 0.426, 0.25, 0.8972], ["Cu", "4c", 0.3399, 0.25, 0.286], ["O", "4c", 0.3995, 0.25, 0.5827], ["O", "8d", 0.0677, 0.5059, 0.6635], ["O", "8d", 0.2275, 0.0037, 0.3569]], "relaxed_in": "r²SCAN+U (U = 3 eV on Cu)", "starting_structure": "a measured one from the Crystallography Open Database"}, "ground_state": {"method": "r²SCAN+U", "program": "our DFT code", "energy_above_hull_meV_per_atom": 0}, "notes_on_the_results": {"notes": ["By their coarse meshes of k-points, the list's energies can be several meV off.", "Spins are opposed in half of the Cu–Cu pairs at 5.03 Å and in all at 5.64 Å. The spins form alternating (011) layers, 4.4 Å apart.", "This is the lowest state found from 14 collinear starts. The list's distances and energies, per Cu, are from rougher runs with fewer k-points, on the structure relaxed from parallel spins. With the full k-points, and relaxed only where that promised a gain, this state lies 7.4 meV per Cu below parallel spins. Relaxing this order promised next to no gain, so its structure is the one to which the parallel start relaxed. The list leaves out further states, from −4.9 up.", "The electrons with a U may settle in several states, and this is the lowest that a search found in this cell."]}}